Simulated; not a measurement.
{"formula": "YNi4Al", "space_group": "F-43m", "property": "orbital make-up of the electronic states", "method": {"name": "r²SCAN, with Löwdin's projections of the states", "program": "our DFT code", "known_error": "In our tests on 61 crystals, our DFT code and VASP agreed within 0.05 eV on a centre and 1 point on a share nine times in ten, but another choice of orbitals often changes a share by 10 to 60% of itself, and typically moves a centre by 0.1 eV, or by 0.3 for an early metal's d and 0.7 for a metal's p."}, "notes": ["Our DFT code projects the states on free atoms' orbitals, made orthogonal by Löwdin's method, and our own script averages over energy, so counts and shares are approximate.", "A shell's centre is the mean energy of the middle 80% of its filled states, over all its element's atoms, and its marks are the means around their 10% and 90% points. Its count includes its share of the bonds, so a formally empty shell has one too.", "Energies are from the Fermi level, and states are counted down to −12 eV, or −17 for Y 4d and Al 3p. A shell may have gaps between its marks, so its centre is a mean and needn't be a level. Weight in a distant band can pull a mark far out, and the centre too.", "Densities of states are of both spins, and are converged to about 5%, except beside narrow peaks and in dips. Those at the Fermi level are averaged over about 0.1 eV, so beside a steep edge they take in its tail.", "The rest of the states lies in shells that aren't named, such as most elements' outer s, or in no orbital, as between the atoms. Most metals' empty p shells aren't projected on, so their neighbours' counts and shares take in part of that weight.", "The d shell of Y is wide enough to take in part of the neighbours' states, so its weight in the filled states and at the Fermi level can be too high."], "values": {"filled_shells": {"Y 4d": {"electrons_per_atom": 2.6, "centre_eV": -3.01, "lower_mark_eV": -5.7, "upper_mark_eV": -0.9}, "Ni 3d": {"electrons_per_atom": 8.9, "centre_eV": -1.96, "lower_mark_eV": -3.5, "upper_mark_eV": -0.7}, "Al 3p": {"electrons_per_atom": 2.3, "centre_eV": -3.61, "lower_mark_eV": -5.9, "upper_mark_eV": -1.4}}, "states_at_the_fermi_level_per_eV_per_atom": 0.69, "mean_states_per_eV_per_atom_in_ranges_from_the_fermi_level": {"−1.5 to 0 eV": 1.6, "−0.3 to 0 eV": 0.71, "0 to 0.3 eV": 0.66, "0 to 1.5 eV": 0.47}, "shares_at_the_fermi_level_percent": {"Ni 3d": 70, "Al 3p": 10, "Y 4d": 6, "the rest": 13}, "states_at_the_fermi_level_per_eV_per_atom_of_its_element": {"Y 4d": 0.27, "Ni 3d": 0.73, "Al 3p": 0.41}}, "structure": {"cell": {"a": 6.864}, "sites": [["Y", "4a", 0, 0, 0], ["Ni", "16e", 0.6233, 0.6233, 0.6233], ["Al", "4c", 0.25, 0.25, 0.25]], "relaxed_in": "r²SCAN", "starting_structure": "a calculated one from the Alexandria database"}, "ground_state": {"method": "r²SCAN", "program": "our DFT code", "energy_above_hull_meV_per_atom": 94, "magnetic_order": "none"}, "notes_on_the_results": {"notes": ["Within 1.5 eV of the Fermi level the density of states, per eV and atom and averaged over about 0.1 eV, is highest (3.19) at −1.10 eV. It stays above half of that from −1.33 to −0.68 eV. Within 1.5 eV of the Fermi level it is lowest (0.057) at +1.20 eV.", "The remaining notes are on the crystal's structure and ground state.", "The crystal lies 94 meV per atom above another structure of this formula, one built by analogy with a form of TbNi₄Al, in space group Cmmm."]}, "run_times": {"this_property": ["Our DFT code, r²SCAN single point with density of states (6 atoms, 9×9×9 k-mesh, 17×17×17 k-mesh for the density of states): 19 s on 4 vCPUs (AMD EPYC)."]}}